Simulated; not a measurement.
{"property": "how strain changes a hop's barrier", "host": "polar Hf0.5Zr0.5O2 with its cations ordered", "formula": "HfZrO4", "defect": "an interstitial Mn", "symbol": "Mn_i", "method": "Plane-wave PAW DFT, in a supercell of 144 sites with one k-point away from Γ, Gaussian smearing of 0.01 eV and no symmetry, at 0 K and without vibrations, dispersion or spin–orbit coupling. The starts are the lowest form and the highest saddle of the lowest path for long-range travel that a search with elastic bands had found in r²SCAN, without strain and with an older build. r²SCAN relaxed the atoms to 0.005 eV/Å without strain, and to 0.01 at each strain of the series. The saddle, to twice those forces, came from a minimum-mode search that tested its curvature and order once but not its ends, and was mostly followed by relaxations across that mode and our own Newton steps along it. HSE06 and PBEsol each moved the atoms again, without strain. Each method has its own lattice and elastic constants, and its cutoff's middle is 570 eV in r²SCAN, 510 eV in HSE06 and 510 eV in PBEsol. Each relaxed cell was searched for lower electronic states, with an open shell's net spin held. A strained one starts from the unstrained structure and magnetic order, so another form may come lower under strain. Dipoles come from the stress less the perfect supercell's, averaged over the defect's own symmetry.", "known_error": "This kind missed its check against measurements. The main methods missed five measured migration volumes, all small, by 93% of their mean size on average. Only one was in a host with a gap, germanium, where r²SCAN has the right sign but over twice the size. No saddle's anisotropy was checked. A migration volume can depend on the supercell's size, mostly in oxides and Ge. In r²SCAN a larger supercell changed 13 of 77 migration volumes by over 10% and 0.5 Å³, with a median of 19% among those. Ten of them were among the 32 in oxides, and two among the five in Ge.", "definitions": "Strain and stress are positive in tension. The conventional cell's a lies along x and its b in the plane of x and y, and tensors are listed as xx, yy, zz, yz, xz and xy. The elastic dipole is minus the formation energy's slope in the strain, with the atoms' chemical potentials fixed. The relaxation volume is that energy's slope in the pressure, where 1 Å³ is 6.24 meV/GPa. It's the crystal's change of volume at a fixed number of sites. An atom's listed neighbours are only its nearest, and may leave out bonds that are over about a tenth longer. The barrier is the saddle's energy over the lowest form's, which needn't lie beside it, and leaves out the defect's formation. The migration dipole is the saddle's less the mean over the lowest form's orientations, and a positive migration volume means that pressure raises the barrier. Under biaxial strain the crystal is a film on the named plane with a free face, and under uniaxial stress a bar along the named direction with free sides, both by linear elasticity.", "notes": ["By the search, a change of spin on the way could lower the barrier.", "Another saddle on the path lay within 0.15 eV of this one, and could become the highest under strain.", "Another form lay within 0.15 eV of the lowest, and could fall below it under strain.", "This charge needn't be the stable one at a given Fermi level.", "Without strain, one such path runs only along one line, or any equivalent one, and the search found none as low that spreads further.", "All the methods share a supercell and k-point that needn't have the host's symmetry. Where an unpaired electron has nearly equal orbitals to choose from, that can pick one or turn the dipole.", "The series has no value for the saddle at any strain, since its run didn't finish."], "host_crystal": {"space_group": "Pc", "a_b_c_Å": {"r²SCAN": [5.265, 5.051, 5.078], "HSE06": [5.256, 5.046, 5.072], "PBEsol": [5.242, 5.034, 5.056]}, "β_in_r²SCAN_degrees": 90.2, "volume_per_atom_Å3": {"r²SCAN": 11.25, "HSE06": 11.21, "PBEsol": 11.12}, "bulk_modulus_GPa": {"r²SCAN": 214, "HSE06": 215, "PBEsol": 215}, "elastic_constants_in_r²SCAN_GPa": {"C11": 374, "C12": 143, "C13": 108, "C15": -1, "C22": 404, "C23": 130, "C25": 3, "C33": 395, "C35": 2, "C44": 92, "C46": -2, "C55": 89, "C66": 130}, "band_gap_eV": {"r²SCAN": 4.47, "HSE06": 5.63, "PBEsol": 3.93}, "gap_under_pressure_meV_per_GPa": {"r²SCAN": 13.0, "HSE06": 10.9, "PBEsol": 14.0}}, "lowest_form": {"charge": 0, "net_spin_μB": 1, "structure_in_r²SCAN": {"point_group_within_0.04_Å": "1", "in_words": "One Mn lies between the sites, with 5 O at 1.90 to 2.10 Å, 2 Zr at 2.44 to 2.56 Å, 1 Hf at 2.59 Å and 1 Zr at 2.74 Å. The largest moments, in μB, are 1.17 on Mn.", "nearest_atoms_Å": ["Mn 0.00 0.00 0.00", "O 1.34 -0.80 -1.09", "O -0.85 1.37 1.11", "O -0.08 -1.24 1.54", "O -0.60 1.25 -1.42", "O -1.35 -1.35 -0.89", "Zr -2.41 0.38 -0.15", "Zr 0.43 -2.51 -0.21", "Hf 0.84 0.48 2.40", "Zr 0.46 2.69 -0.12"]}, "Bader_charges_and_volumes_in_r²SCAN": "Mn +0.73 e and 9.2 Å³; the perfect host's Hf +2.73 e and 9.8 Å³; the perfect host's O -1.36 e and 12.0 Å³; the perfect host's Zr +2.70 e and 9.9 Å³", "elastic_dipole_eV": {"r²SCAN": [14.3, 12.3, 13.5, 2.9, 2.4, 1.6], "HSE06": [14.2, 12.4, 13.3, 2.9, 2.6, 1.6], "PBEsol": [13.6, 11.2, 13.1, 2.5, 2.1, 1.3]}, "relaxation_volume_Å3": {"r²SCAN": 10.0, "HSE06": 9.9, "PBEsol": 9.4}}, "saddle": {"charge": 0, "net_spin_μB": 1, "structure_in_r²SCAN": {"point_group_within_0.04_Å": "1", "in_words": "One Mn lies between the sites, with 2 O at 1.87 to 1.92 Å, 1 O at 2.07 Å, 1 Zr at 2.30 Å and 1 Hf at 2.36 Å. One O has 1 Mn at 1.87 Å, 1 Hf at 2.02 Å and 2 Zr at 2.12 to 2.18 Å, and lies 0.57 Å from a site of O, which in the perfect crystal has 4 neighbours at a mean 2.19 Å. The host's other largest moves are O by 0.43 Å, Hf by 0.39 Å and Zr by 0.31 Å. The largest moments, in μB, are 0.70 on Mn and 0.12 on Hf.", "nearest_atoms_Å": ["O -0.18 -0.90 -0.17", "Mn 0.18 0.90 0.17", "O 1.05 2.46 0.89", "Hf -0.95 -1.96 1.38", "O -1.73 1.49 0.73", "Zr 1.40 -1.90 -1.16", "Zr -1.43 0.39 -1.40", "Hf 2.04 0.57 1.58"]}, "Bader_charges_and_volumes_in_r²SCAN": "Mn +0.69 e and 10.6 Å³; O -1.31 e and 9.9 Å³", "elastic_dipole_eV": {"r²SCAN": [22.2, 21.1, 16.3, 4.2, 7.5, 3.0], "HSE06": [23.0, 21.9, 17.2, 2.0, 9.5, 3.0], "PBEsol": [20.7, 19.2, 15.7, 3.3, 7.1, 3.1]}, "relaxation_volume_Å3": {"r²SCAN": 14.7, "HSE06": 15.3, "PBEsol": 13.7}}, "hop": {"largest_moves_between_its_ends": "Mn by (1.5, 0.0, -2.5) Å", "barrier_eV": {"r²SCAN": 2.35, "HSE06": 2.48, "PBEsol": 2.72}, "migration_dipole_eV": {"r²SCAN": [7.9, 8.8, 2.7, 4.2, 5.1, 3.0], "HSE06": [8.8, 9.5, 4.0, 2.0, 6.9, 3.0], "PBEsol": [7.2, 8.0, 2.6, 3.3, 5.0, 3.1]}, "migration_volume_Å3": {"r²SCAN": 4.7, "HSE06": 5.4, "PBEsol": 4.3}, "slopes_of_the_barrier": {"meV_per_%_of_biaxial_strain": {"(0 0 1)": {"r²SCAN": -150, "HSE06": -159, "PBEsol": -135}}, "meV_per_%_of_strain_under_uniaxial_stress": {"[1 0 0]": {"r²SCAN": -49, "HSE06": -54, "PBEsol": -42}}}, "classical_rates_with_an_assumed_prefactor_of_1e13_per_s": {"at_400_°C": {"log10_of_hops_per_s": {"r²SCAN": -4.6, "HSE06": -5.6, "PBEsol": -7.4}, "factor_at_1_GPa_of_pressure": {"r²SCAN": 0.6, "HSE06": 0.56, "PBEsol": 0.63}, "range_of_the_methods_in_decades": 2.8}}}, "agreement_of_the_methods": "Each of the defect's volumes and slopes has 3 methods. Of the 5 that aren't close to zero, they agree on every sign, and their range is a median 15% of the largest size.", "series_in_r²SCAN": {"hydrostatic_pressure": {"volume_change_%": [-1.5, 0.0, 1.5], "pressure_GPa": [3.35, 0.0, -3.07], "lowest_form": {"change_in_formation_energy_meV": [207, 0, -196], "mean_distance_from_Mn_to_its_5_nearest_O_Å": [1.978, 1.984, 1.99]}, "saddle": {"change_in_formation_energy_meV": [null, 0, null], "mean_distance_from_Mn_to_its_3_nearest_O_Å": [null, 1.954, null]}, "barrier_eV": [null, 2.346, null]}, "biaxial_strain_on_(0 0 1)": {"strain_%": [-2.0, -1.0, 0.0, 1.0, 2.0], "stress_GPa": [-10.07, -4.84, 0.0, 4.34, 8.03], "volume_change_per_unit_strain": 1.4, "lowest_form": {"change_in_formation_energy_meV": [381, 188, 0, -181, -349], "mean_distance_from_Mn_to_its_5_nearest_O_Å": [1.973, 1.978, 1.984, 1.99, 1.997]}, "saddle": {"change_in_formation_energy_meV": [null, null, 0, null, null], "mean_distance_from_Mn_to_its_3_nearest_O_Å": [null, null, 1.954, null, null]}, "barrier_eV": [null, null, 2.346, null, null]}, "uniaxial_stress_along_[1 0 0]": {"strain_%": [-1.0, 0.0, 1.0], "stress_GPa": [-3.23, 0.0, 3.01], "volume_change_per_unit_strain": 0.53, "lowest_form": {"change_in_formation_energy_meV": [84, 0, -83], "mean_distance_from_Mn_to_its_5_nearest_O_Å": [1.984, 1.984, 1.984]}, "saddle": {"change_in_formation_energy_meV": [null, 0, null], "mean_distance_from_Mn_to_its_3_nearest_O_Å": [null, 1.954, null]}, "barrier_eV": [null, 2.346, null]}}, "run_times": ["r²SCAN relaxation and search for lower states of the perfect supercell, in the DFT code (144 atoms): 185 s on 8 vCPUs (AMD EPYC).", "r²SCAN relaxation and search for lower states, in the DFT code (145 atoms): 466 s on 8 vCPUs (AMD EPYC).", "r²SCAN relaxations and searches for lower states under strain of the perfect supercell, in the DFT code, 3 runs (144 atoms): 378 to 863 s each on 8 vCPUs (AMD EPYC).", "r²SCAN relaxations and searches for lower states under strain, in the DFT code (145 atoms): 10,249 s on 8 vCPUs (Intel Xeon).", "r²SCAN saddle search and search for lower states, in the DFT code (145 atoms): 5,774 s on 8 vCPUs (AMD EPYC).", "HSE06 relaxation and search for lower states of the perfect supercell, in the DFT code (144 atoms): 38 s on one H100.", "HSE06 relaxation and search for lower states, in the DFT code (145 atoms): 1,639 s on 16 vCPUs (AMD EPYC).", "HSE06 saddle search and search for lower states, in the DFT code (145 atoms): 16,653 s on 16 vCPUs (AMD EPYC).", "PBEsol relaxation and search for lower states of the perfect supercell, in the DFT code (144 atoms): 92 s on 8 vCPUs (AMD EPYC).", "PBEsol relaxation and search for lower states, in the DFT code (145 atoms): 193 s on 8 vCPUs (AMD EPYC).", "PBEsol saddle search and search for lower states, in the DFT code (145 atoms): 3,606 s on 8 vCPUs (Intel Xeon)."]}